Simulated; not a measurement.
{"formula": "Li4InF7", "space_group": "F-43m", "property": "orbital make-up of the electronic states", "method": {"name": "r²SCAN, with Löwdin's projections of the states", "program": "our DFT code", "known_error": "In our tests on 61 crystals, our DFT code and VASP agreed within 0.05 eV on a centre and 1 point on a share nine times in ten, but another choice of orbitals often changes a share by 10 to 60% of itself, and typically moves a centre by 0.1 eV, or by 0.3 for an early metal's d and 0.7 for a metal's p."}, "notes": ["Our DFT code projects the states on free atoms' orbitals, made orthogonal by Löwdin's method, and our own script averages over energy, so counts and shares are approximate.", "A shell's centre is the mean energy of the middle 80% of its filled states, over all its element's atoms, and its marks are the means around their 10% and 90% points. Its count includes its share of the bonds, so a formally empty shell has one too.", "What a shell has below the lowest energy that is counted, as in the 2s bands of N, O and F, is left out, so its count can be short.", "Energies are from the valence-band top, and states are counted down to −12 eV, or −17 for In 5s. A shell may have gaps between its marks, so its centre is a mean and needn't be a level. Weight in a distant band can pull a mark far out, and the centre too.", "The shares of the highest filled and the lowest empty state are means over any states that are degenerate with them. Those within 0.3 eV can differ, since a flatter band nearby can outweigh that state.", "These states are calculated without spin–orbit coupling, which would split In 5p.", "The remaining notes are on the crystal's structure and ground state.", "The gap of a halide in r²SCAN is typically 25 to 35% too narrow, by our tests."], "caution": "Some of these results are doubtful; see the notes after them.", "structure": {"cell": {"a": 8.476}, "sites": [["Li", "16e", 0.3741, 0.3741, 0.3741], ["In", "4a", 0, 0, 0], ["F", "4c", 0.25, 0.25, 0.25], ["F", "24f", 0.2465, 0, 0]], "relaxed_in": "r²SCAN", "starting_structure": "a calculated one, made by putting other elements into a structure from the Materials Project or the Crystallography Open Database and relaxing it with the learned potential PET-OMat"}, "values": {"filled_shells": {"In 5s": {"electrons_per_atom": 0.4, "centre_eV": -3.52, "lower_mark_eV": -3.7, "upper_mark_eV": -3.4}, "In 5p": {"electrons_per_atom": 0.5, "centre_eV": -2.02, "lower_mark_eV": -2.3, "upper_mark_eV": -1.1}, "F 2p": {"electrons_per_atom": 5.8, "centre_eV": -0.91, "lower_mark_eV": -2.3, "upper_mark_eV": -0.2}}, "shares_within_0.3_eV_of_the_valence_band_top_percent": {"F 2p": 98, "the rest": 2}, "shares_within_0.3_eV_of_the_conduction_band_bottom_percent": {"In 5s": 34, "F 2p": 11, "the rest": 55}, "shares_of_the_highest_filled_state_percent": {"F 2p": 100}, "shares_of_the_lowest_empty_state_percent": {"In 5s": 32, "F 2p": 9, "the rest": 59}}, "ground_state": {"method": "r²SCAN", "program": "our DFT code", "energy_above_hull_meV_per_atom": 18, "magnetic_order": "none"}, "notes_on_the_results": {"notes": ["The rest of the states lies in shells that aren't named, such as most elements' outer s, or in no orbital, as between the atoms. At the conduction-band bottom it is so large that the named shells are a poor description. Most metals' empty p shells aren't projected on, so their neighbours' counts and shares take in part of that weight."]}, "run_times": {"this_property": ["Our DFT code, r²SCAN single point with density of states (12 atoms, 5×5×5 k-mesh, 12×12×12 k-mesh for the density of states): 8 s on 16 vCPUs (Intel Xeon)."]}}